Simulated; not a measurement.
{"formula": "Ce3CuSiS7", "space_group": "P6_3", "property": "magnetic ground state among collinear orders", "method": {"name": "r²SCAN", "program": "dft", "known_error": "On compounds of Ce, Yb and the actinides in our tests, it told rightly whether a magnet has a net moment or is an antiferromagnet in 29 of 41, and gave moments to 30 of 43 that have no magnetic order."}, "notes": ["The moments are spins alone, and a site's is that within a sphere whose radius is about 0.4 of its atom's shortest bond.", "r²SCAN leaves the 4f electron of trivalent Ce at the Fermi level, which can make an insulator a metal. A partly filled 4f shell has several states in r²SCAN, and a calculation can end in one that is up to 0.1 eV per atom above the lowest.", "The moment on Ce is the spin alone, without the orbital moment, which opposes the spin and is usually larger."], "caution": "Some of these results are doubtful; see the notes after them.", "structure": {"cell": {"a": 10.251, "c": 5.823}, "sites": [["Ce", "6c", 0.1257, 0.3571, 0], ["Cu", "2a", 0, 0, 0.4729], ["Si", "2b", "1/3", "2/3", 0.5864], ["S", "2b", "1/3", "2/3", 0.2248], ["S", "6c", 0.0865, 0.2483, 0.4834], ["S", "6c", 0.1137, 0.5879, 0.7256]], "relaxed_in": "r²SCAN", "starting_structure": "a calculated one from the Materials Project"}, "values": {"magnetic_order": "ferromagnetic", "kind_of_order_is_decided_in_this_method": false, "net_moment_μB_per_formula_unit": 3.0, "magnetisation_T": 0.13, "site_moments_μB": {"Ce": 0.99}, "list_of_orders": [{"order": "spins opposed in half of the Ce–Ce pairs at 4.34 Å, 2/3 at 5.57 Å, half at 5.59 Å and all at 5.82 Å", "energy_meV_per_magnetic_atom": -16.9}, {"order": "spins opposed in 1/3 of the Ce–Ce pairs at 4.34 Å, 1/3 at 5.57 Å, 1/3 at 5.59 Å and none at 5.82 Å", "energy_meV_per_magnetic_atom": -10.5}, {"order": "spins opposed in 2/3 of the Ce–Ce pairs at 4.34 Å, 2/3 at 5.57 Å, none at 5.59 Å and none at 5.82 Å", "energy_meV_per_magnetic_atom": -10.5}, {"order": "spins opposed in 1/3 of the Ce–Ce pairs at 4.34 Å, 2/3 at 5.57 Å, 2/3 at 5.59 Å and none at 5.82 Å", "energy_meV_per_magnetic_atom": -10.5}, {"order": "parallel spins", "energy_meV_per_magnetic_atom": 0}]}, "ground_state": {"method": "r²SCAN", "program": "dft", "energy_above_hull_meV_per_atom": 0}, "notes_on_the_results": {"notes": ["By their coarse meshes of k-points, the list's energies can be several meV off.", "The magnetic order is undecided, since the runs disagree on how the lowest states rank. One of them has a net moment of 2.0 μB per formula unit, and the values are for another. The pairs that S bridges at over 140° are Ce–S–Ce at 5.57 Å (154°) and 5.82 Å (143°).", "This is the lowest state found from 15 collinear starts. The list's distances and energies, per Ce, are from rougher runs with fewer k-points, on the structure relaxed from parallel spins. With the full k-points, and relaxed only where that promised a gain, the best other state lies 0.3 meV per Ce higher. The list leaves out further states, from −10.4 up.", "The rougher runs and the final ones disagree by far more than their k-points explain, so they probably reached different fillings of the orbitals. So the differences from parallel spins in the list aren't couplings of the spins, and the order is in doubt.", "Beside the open 4f shell of trivalent Ce, the gap in r²SCAN usually opens at the 4f levels, and one of this size was typically a third of HSE06's in our tests."]}}